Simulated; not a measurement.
{"formula": "Nb3VB7", "space_group": "Cmcm", "property": "relaxed structure and formation energy", "method": {"name": "r²SCAN", "program": "dft", "known_error": "On alloys and other crystals with few anions or none in our tests, it missed measured formation enthalpies by 0.05 eV per atom and volumes by 1.5% on average. Its competing phases and elements may have used any of our builds. Put on one zero, their energies agreed within 0.13 meV per atom in nine of ten, but about one magnetic run in fifty ended in another state."}, "notes": ["A learned potential took the relaxation's first steps, and DFT finished it. No distortion of lower symmetry was looked for, except any that an order of spins or orbitals brings, so the crystal may be unstable against one.", "The hull is built from a list of measured and predicted phases of these elements, in the same method. Most of those were relaxed by a learned potential and then loosely by DFT, which in a few left the potential's cell as it was.", "In our tests the cohesive energies of 22 transition metals missed by 0.4 eV per atom on average, and a compound carries its elements' errors in proportion.", "The states at the Fermi level are averaged over about 0.1 eV.", "A label such as Nb1 counts that element's sites, in the structure's order.", "The formation energy is relative to bcc Nb, bcc V and α-rhombohedral B.", "Our list of phases has no other structure of this formula, so none was compared."], "values": {"formation_energy_eV_per_atom": -0.761, "energy_above_hull_meV_per_atom": 31, "cohesive_energy_eV_per_atom": 6.88, "band_gap_eV": 0.0, "states_at_fermi_level_per_eV_per_atom": 0.24, "unenhanced_sommerfeld_coefficient_mJ_per_K2_per_mol_of_atoms": 0.57, "density_g_per_cm3": 6.56, "volume_Å3_per_atom": 9.32, "magnetic_order": "none", "dimensions_of_bonding": 3, "is_polar": false, "nearest_neighbours_Å": {"B–B": 1.7, "V–B": 2.18, "Nb–B": 2.38}, "neighbours": {"Nb1": "11 B at 2.45 to 2.68 Å, 1 V at 2.91 Å and 8 Nb (2 at 3.16, 4 at 3.17 and 2 at 3.39 Å)", "Nb2": "11 B at 2.38 to 2.47 Å, 2 V at 2.84 and 2.85 Å and 6 Nb at 3.16 to 3.39 Å", "V": "10 B (4 at 2.18, 4 at 2.21 and 2 at 2.27 Å), 5 Nb (2 at 2.84, 2 at 2.85 and 1 at 2.91 Å) and 2 V at 3.16 Å", "B1": "2 B at 1.84 Å (101° apart), 2 V at 2.27 Å and 5 Nb (4 at 2.45 and 1 at 2.68 Å)", "B2": "3 B (1 at 1.71 and 2 at 1.80 Å) and 6 Nb at 2.38 to 2.56 Å", "B3 and B4": "3 B at 1.70 to 1.84 Å, 2 V at 2.18 to 2.21 Å and 4 Nb at 2.39 to 2.45 Å"}, "lowest_mixture_of_other_formulas": [{"formula": "Nb5B12", "space_group": "R-3m", "share_of_atoms": 0.401, "formation_energy_eV_per_atom": -0.719, "structure_is_from": "our own calculations"}, {"formula": "Nb2B3", "space_group": "Cmcm", "share_of_atoms": 0.387, "formation_energy_eV_per_atom": -0.819, "structure_is_from": "the Materials Project"}, {"formula": "V3B4", "space_group": "P-4m2", "share_of_atoms": 0.212, "formation_energy_eV_per_atom": -0.882, "structure_is_from": "our own calculations"}], "energy_above_that_mixture_meV_per_atom": 31}, "structure": {"cell": {"a": 3.164, "b": 14.446, "c": 8.976}, "sites": [["Nb", "4c", 0, 0.248, 0.25], ["Nb", "8f", 0, 0.1073, 0.5516], ["V", "4c", 0, 0.0468, 0.25], ["B", "4c", 0, 0.4337, 0.25], ["B", "8f", 0, 0.2719, 0.5331], ["B", "8f", 0, 0.3655, 0.6508], ["B", "8f", 0, 0.4855, 0.5915]], "relaxed_in": "r²SCAN", "before_relaxation": {"source": "a calculated one from the Alexandria database", "space_group": "Cmcm", "cell": {"a": 3.19, "b": 14.479, "c": 9.012}, "sites": [["Nb", "4c", 0, 0.2484, 0.25], ["Nb", "8f", 0, 0.1071, 0.5516], ["V", "4c", 0, 0.047, 0.25], ["B", "4c", 0, 0.4339, 0.25], ["B", "8f", 0, 0.2721, 0.5328], ["B", "8f", 0, 0.3657, 0.651], ["B", "8f", 0, 0.4856, 0.5918]]}}, "notes_on_the_results": {"notes": ["No lower state came from starting with parallel or opposed spins."]}, "run_times": {"relaxation_and_ground_state": ["The learned potential PET-OMat, first guess at the structure, which DFT may not use (22 atoms): 12 s on 4 vCPUs (AMD EPYC).", "r²SCAN single point, 2 runs (22 atoms): 19 s (160 k-points, light settings) and 24 s (81 k-points, spin-polarised) on 4 vCPUs (Intel Xeon).", "r²SCAN single point, 9 runs: from 10 s (22 atoms, 160 k-points, spin-polarised, light settings) to 55 s (44 atoms, 80 k-points, spin-polarised, light settings) on 16 vCPUs, summing to 3.6 min.", "r²SCAN relaxation (22 atoms, 240 k-points, 6 steps): 17 s on 16 vCPUs (Intel Xeon).", "r²SCAN single point with band energies (22 atoms, 240 k-points, bands at 217 k-points): 14 s on 16 vCPUs (Intel Xeon).", "Together these used 70 vCPU-minutes."]}}